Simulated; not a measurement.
{"formula": "Y4CoSe3", "space_group": "P2/c", "property": "relaxed structure and formation energy", "method": {"name": "r²SCAN", "program": "dft", "known_error": "On compounds other than oxides and halides in our tests, it missed measured formation enthalpies by 0.06 eV per atom and volumes by 1.6% on average. Its competing phases and elements may have used any of our builds. Put on one zero, their energies agreed within 0.13 meV per atom in nine of ten, but about one magnetic run in fifty ended in another state."}, "notes": ["A learned potential took the relaxation's first steps, and DFT finished it. No distortion of lower symmetry was looked for, except any that an order of spins or orbitals brings, so the crystal may be unstable against one.", "The hull is built from a list of measured and predicted phases of these elements, in the same method. Most of those were relaxed by a learned potential and then loosely by DFT, which in a few left the potential's cell as it was.", "In our tests the cohesive energies of 22 transition metals missed by 0.4 eV per atom on average, and a compound carries its elements' errors in proportion.", "A label such as Y1 counts that element's sites, in the structure's order.", "The formation energy is relative to hcp Y (ferromagnetic in r²SCAN, unlike the real metal; the moments lower that metal by about 40 meV per Y atom), ferromagnetic fcc Co (lower in r²SCAN than its usual form) and trigonal Se.", "Our list of phases has no other structure of this formula, so none was compared.", "Its gap is called direct or indirect in the zone of the magnetic cell, which is twice as large as the crystal's primitive cell and folds its bands.", "r²SCAN can choose the wrong magnetic order, or give one to a crystal that really has none."], "caution": "Some of these results are doubtful; see the notes after them.", "values": {"formation_energy_eV_per_atom": -1.553, "energy_above_hull_meV_per_atom": 30, "cohesive_energy_eV_per_atom": 5.15, "band_gap_eV": 0.19, "gap_is_direct": false, "least_direct_gap_eV": 0.38, "density_g_per_cm3": 5.59, "volume_Å3_per_atom": 24.21, "magnetic_order": "antiferromagnetic", "kind_of_order_is_decided_in_this_method": true, "net_moment_μB_per_formula_unit": 0.0, "dimensions_of_bonding": 3, "is_polar": false, "nearest_neighbours_Å": {"Y–Co": 2.64, "Y–Se": 2.87}, "neighbours": {"Y1": "2 Co at 2.71 and 2.73 Å and 4 Se at 2.92 to 3.10 Å", "Y2": "1 Co at 2.64 Å and 5 Se at 2.87 to 3.13 Å", "Co": "6 Y (2 at 2.64, 2 at 2.71 and 2 at 2.73 Å) [octahedron, angles 86 to 93°]", "Se1": "6 Y (2 at 2.90, 2 at 2.92 and 2 at 2.95 Å)", "Se2": "6 Y (2 at 2.89, 2 at 3.10 and 2 at 3.13 Å)", "Se3": "6 Y (2 at 2.87, 2 at 2.92 and 2 at 3.06 Å)"}, "shortest_distances_of_other_pairs_Å": {"Y–Y": 3.69, "Co–Co": 3.99}, "lowest_mixture_of_other_formulas": [{"formula": "Y6CoSe5", "space_group": "C2/m", "share_of_atoms": 0.9, "formation_energy_eV_per_atom": -1.747, "structure_is_from": "Alexandria"}, {"formula": "YCo", "space_group": "R-3m", "share_of_atoms": 0.1, "formation_energy_eV_per_atom": -0.116, "structure_is_from": "the Materials Project"}], "energy_above_that_mixture_meV_per_atom": 30}, "structure": {"cell": {"a": 7.192, "b": 8.21, "c": 6.949, "beta": 109.28}, "sites": [["Y", "4g", 0.2221, 0.1142, 0.0023], ["Y", "4g", 0.2311, 0.346, 0.4769], ["Co", "2e", 0, 0.1196, 0.25], ["Se", "2e", 0, 0.6151, 0.25], ["Se", "2f", 0.5, 0.3849, 0.25], ["Se", "2f", 0.5, 0.875, 0.25]], "relaxed_in": "r²SCAN", "before_relaxation": {"source": "a calculated one from the Alexandria database", "space_group": "P2/c", "cell": {"a": 7.239, "b": 8.181, "c": 6.904, "beta": 109.22}, "sites": [["Y", "4g", 0.2268, 0.1166, 0.0049], ["Y", "4g", 0.2308, 0.3467, 0.4778], ["Co", "2e", 0, 0.1163, 0.25], ["Se", "2e", 0, 0.6165, 0.25], ["Se", "2f", 0.5, 0.3864, 0.25], ["Se", "2f", 0.5, 0.8753, 0.25]]}}, "notes_on_the_results": {"notes": ["Through its 4 Se, Y1 shares edges with 5 Y, and corners with 10 Y (Y–Se–Y 78 to 177°). Through its 5 Se, Y2 shares edges with 8 Y, and corners with 9 Y (Y–Se–Y 78 to 176°). That count leaves out Co.", "The relaxed crystal is itself among the listed phases, one from Alexandria.", "Calculated moments can open a gap as narrow as this crystal's in one that is really a metal, as r²SCAN's do in TaSe₂, though a real gap may also be wider."]}, "run_times": {"relaxation_and_ground_state": ["The learned potential PET-OMat, first guess at the structure, which DFT may not use (16 atoms): 13 s on 4 vCPUs (AMD EPYC).", "r²SCAN single point (16 atoms, 36 k-points, spin-polarised): 61 s on 4 vCPUs (AMD EPYC).", "r²SCAN single point, 25 runs: from 12 s (16 atoms, 120 k-points, light settings) to 1.7 min (16 atoms, 216 k-points, spin-polarised) on 16 vCPUs, summing to 21 min.", "r²SCAN relaxation, 3 runs (spin-polarised): from 53 s (32 atoms, 36 k-points, 6 steps) to 2.3 min (16 atoms, 120 k-points, 7 steps) on 16 vCPUs (AMD EPYC), summing to 4.5 min.", "r²SCAN single point with band energies, 3 runs (32 atoms, 75 k-points, spin-polarised): from 68 s (bands at 27 k-points) to 2.1 min (bands at 68 k-points) on 16 vCPUs (AMD EPYC), summing to 4.4 min.", "Together these used 8.2 vCPU-hours."]}}